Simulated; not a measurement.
{"formula": "FeNiSi", "space_group": "P-62m", "property": "magnetocrystalline anisotropy and orbital moments", "method": {"name": "r²SCAN with spin–orbit coupling, in the projected form, by second variation, summed by tetrahedra, without the spins' canting", "program": "dft", "known_error": "On 20 ferromagnetic metals in our tests, given their measured structures and orders, it had the measured easy direction for 16 and the anisotropy constant within a factor of two for 10, but another order can reverse its sign. r²SCAN has no unique form for spins that can tilt. On 60 random magnets with small cells, in the DFT code but with smearing, older PAW data and coarser k-meshes, the spin–orbit part in its multicollinear form, which we trust less, differed from the projected form's by a median of 21%, and had the other sign for 6."}, "notes": ["The anisotropy is for 0 K, and includes the dipolar energy. We haven't tested the orbital moments against measurements.", "An element's sites are numbered as they come in the structure.", "The remaining notes are on the crystal's structure and ground state.", "r²SCAN puts the magnetic metals Cr, Fe and Co too low in energy beside many of their compounds, so one that has been made can seem unstable, most of all where that element is among its competing phases.", "r²SCAN can give a metal moments that are too large, or that the real one lacks, and can choose the wrong order."], "values": {"anisotropy_constant_MJ_per_m3": -0.095, "anisotropy_energy_meV_per_magnetic_atom": -0.02, "easy_plane_at_right_angles_to": "c", "direction_is_clear_of_the_k_point_error": true, "orbital_moments_μB": {"spins along c": {"Fe": 0.048}, "spins along a": {"Fe": 0.051}}}, "structure": {"cell": {"a": 5.886, "c": 3.461}, "sites": [["Fe", "3f", 0.4098, 0, 0], ["Ni", "3g", 0.7491, 0, 0.5], ["Si", "1a", 0, 0, 0], ["Si", "2d", "1/3", "2/3", 0.5]], "relaxed_in": "r²SCAN", "starting_structure": "a calculated one from the Open Quantum Materials Database"}, "ground_state": {"method": "r²SCAN", "program": "dft", "energy_above_hull_meV_per_atom": 35, "magnetic_order": "antiferromagnetic"}, "notes_on_the_results": {"notes": ["In the calculated order, spins are parallel out to 3.08 Å, and opposed in all of the Fe–Fe pairs at 3.46 Å and in none at 4.18 Å. The real crystal's pattern can be another.", "Spin–orbit coupling is added to the collinear state by second variation. In r²SCAN the spin moments within atomic spheres are Fe ±2.55, Si1 ±0.05 μB.", "The spins lie in the plane at right angles to c. Along c they cost 0.0205 meV per magnetic atom more, so K = −0.095 MJ/m³, to within about 0.018 from the k-points and how they are summed.", "In meV per magnetic atom, the energy along a less that along c is made of +0.042 from spin–orbit coupling in second variation with smearing, +0.008 from removing the smearing and −0.070 from the dipolar fields between the atoms (without a sample's shape). Half the change in each element's spin–orbit energy is Fe +0.042, Ni +0.002, Si −0.002. That splits what two elements cause together equally between them, and would add up to the first part if second order were exact.", "Orbital moments are means over a site's atoms, projected on orthogonalised (Löwdin) atomic orbitals, in second variation, and positive where parallel to the atom's spin.", "The dipolar part is summed over the spin density of the run without spin–orbit coupling. It leaves out each atom's field on itself, taking an atom to be all the points that lie nearest to it. With touching spheres as the atoms, it would be −0.069 meV per magnetic atom, in place of −0.070.", "In its projected form, r²SCAN sees the spin density only along the direction that is being tested, so a tilt of the spins away from that direction has no exchange field. Symmetry lets the spins cant when they lie along some of these directions. The projected form leaves out the energy of that canting, which can exceed the whole anisotropy, and reverse its sign.", "The finest k-mesh has 2,352 points. The directions' energies are summed on it by tetrahedra, which have no smearing but converge more slowly with the k-mesh. The density, the spin and orbital moments and the elements' shares have a Gaussian smearing of 0.1 eV. The PAW data and the cutoff, of 561 eV, are the defaults of the DFT code."]}, "run_times": {"this_property": ["r²SCAN single point (18 atoms, 294 k-points, spin-polarised): 46 s on 4 vCPUs (Intel Xeon).", "NumPy and SciPy, dipolar sum over the spin density: 11 s on 4 vCPUs (Intel Xeon).", "r²SCAN single point with force-theorem magnetic anisotropy, continued from the converged state (18 atoms, 294 k-points, 2,352-point k-mesh for the non-self-consistent bands, spin-polarised): 11 min on 4 vCPUs (Intel Xeon).", "Together these used 49 vCPU-minutes."]}}